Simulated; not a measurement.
{"formula": "TiV12Al3", "space_group": "Pmmm", "property": "relaxed structure and formation energy", "method": {"name": "r²SCAN", "program": "dft", "known_error": "On magnetic metals in our tests, it missed measured formation enthalpies by 0.08 eV per atom and volumes by 2% on average. Its competing phases and elements may have used any of our builds. Put on one zero, their energies agreed within 0.13 meV per atom in nine of ten, but about one magnetic run in fifty ended in another state."}, "notes": ["A learned potential took the relaxation's first steps, and DFT finished it. No distortion of lower symmetry was looked for, except any that an order of spins or orbitals brings, so the crystal may be unstable against one.", "The hull is built from a list of measured and predicted phases of these elements, in the same method. Most of those were relaxed by a learned potential and then loosely by DFT, which in a few left the potential's cell as it was.", "In our tests the cohesive energies of 22 transition metals missed by 0.4 eV per atom on average, and a compound carries its elements' errors in proportion.", "The states at the Fermi level are averaged over about 0.1 eV.", "A label such as V1 counts that element's sites, in the structure's order.", "The formation energy is relative to ω-Ti (lower in r²SCAN than its usual form), bcc V and fcc Al.", "Our list of phases has no other structure of this formula, so none was compared.", "r²SCAN can give a metal moments that are too large, or that the real one lacks, and can choose the wrong order."], "caution": "Some of these results are doubtful; see the notes after them.", "structure": {"cell": {"a": 4.815, "b": 4.854, "c": 9.567}, "sites": [["Ti", "1a", 0, 0, 0], ["V", "2k", 0.2449, 0.5, 0], ["V", "2l", 0.246, 0.5, 0.5], ["V", "2s", 0.5, 0, 0.1301], ["V", "2s", 0.5, 0, 0.3797], ["V", "4u", 0, 0.2494, 0.2497], ["Al", "1c", 0, 0, 0.5], ["Al", "2t", 0.5, 0.5, 0.2504]], "relaxed_in": "r²SCAN", "before_relaxation": {"source": "a calculated one from the Alexandria database", "space_group": "Pmmm", "cell": {"a": 4.777, "b": 4.876, "c": 9.615}, "sites": [["Ti", "1a", 0, 0, 0], ["V", "2k", 0.2476, 0.5, 0], ["V", "2l", 0.2407, 0.5, 0.5], ["V", "2s", 0.5, 0, 0.1296], ["V", "2s", 0.5, 0, 0.3755], ["V", "4u", 0, 0.2466, 0.2516], ["Al", "1c", 0, 0, 0.5], ["Al", "2t", 0.5, 0.5, 0.2512]]}}, "values": {"formation_energy_eV_per_atom": -0.115, "energy_above_hull_meV_per_atom": 96, "cohesive_energy_eV_per_atom": 4.59, "band_gap_eV": 0.0, "states_at_fermi_level_per_eV_per_atom": 0.95, "unenhanced_sommerfeld_coefficient_mJ_per_K2_per_mol_of_atoms": 2.24, "density_g_per_cm3": 5.5, "volume_Å3_per_atom": 13.98, "magnetic_order": "antiferromagnetic", "kind_of_order_is_decided_in_this_method": true, "net_moment_μB_per_formula_unit": 0.0, "dimensions_of_bonding": 3, "is_polar": false, "nearest_neighbours_Å": {"V–V": 2.3, "V–Al": 2.67, "Ti–V": 2.68}, "neighbours": {"Ti": "12 V (4 at 2.68, 4 at 2.70 and 4 at 2.71 Å) [icosahedron]", "V1 and V3": "10 V (2 at 2.36 to 2.49 and 8 at 2.93 to 2.99 Å), 2 Al at 2.69 Å and 2 Ti at 2.70 to 2.71 Å", "V2 and V4": "10 V (2 at 2.30 to 2.45 and 8 at 2.94 to 2.97 Å) and 4 Al at 2.67 to 2.72 Å", "V5": "10 V (2 at 2.42 to 2.43 and 8 at 2.93 to 2.97 Å), 1 Ti at 2.68 Å and 3 Al (1 at 2.68 and 2 at 2.70 Å)", "Al1 and Al2": "12 V at 2.67 to 2.72 Å [icosahedron]"}, "lowest_mixture_of_other_formulas": [{"formula": "V3Al", "space_group": "Fm-3m", "share_of_atoms": 0.75, "formation_energy_eV_per_atom": -0.278, "structure_is_from": "our own calculations"}, {"formula": "TiV2", "space_group": "I4/mmm", "share_of_atoms": 0.188, "formation_energy_eV_per_atom": -0.016, "structure_is_from": "Alexandria"}, {"formula": "V", "share_of_atoms": 0.062}], "energy_above_that_mixture_meV_per_atom": 96}, "notes_on_the_results": {"notes": ["In its magnetic order, a distortion strains the crystal by up to 1.0% and shifts atoms by up to 0.05 Å, which is averaged out in the structure that is given."]}, "run_times": {"relaxation_and_ground_state": ["The learned potential PET-OMat, first guess at the structure, which DFT may not use (16 atoms): 7 s on 4 vCPUs (Intel Xeon).", "r²SCAN single point, 3 runs (16 atoms): from 26 s (196 k-points, light settings) to 55 s (48 k-points, spin-polarised) on 4 vCPUs (Intel Xeon), summing to 2.2 min.", "r²SCAN single point, 47 runs (spin-polarised): from 8 s (16 atoms, 196 k-points, light settings) to 4.0 min (32 atoms, 224 k-points) on 16 vCPUs, summing to 46 min.", "r²SCAN relaxation, 3 runs (spin-polarised): from 29 s (16 atoms, 180 k-points, 5 steps) to 3.7 min (32 atoms, 80 k-points, 8 steps) on 16 vCPUs (Intel Xeon), summing to 5.2 min.", "r²SCAN single point, 9 runs (spin-polarised, light settings): from 23 s (16 atoms, 196 k-points) to 9.0 min (32 atoms, 108 k-points) on 16 vCPUs, summing to 36 min.", "r²SCAN single point with band energies (32 atoms, 224 k-points, bands at 179 k-points, spin-polarised): 4.8 min on 16 vCPUs (Intel Xeon).", "Together these used 25 vCPU-hours."]}}